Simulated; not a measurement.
{"material": "P6/mmm TaB₂(10-11) on Fd-3m YNi₂(111)", "family": "joints between two conductors", "design": {"substrate": "YNi2", "film": "TaB2", "fit": 1}, "method": "One abrupt interface between two stoichiometric slabs in vacuum, at 0 K, with the film strained to the substrate. Indices are on the axes of each space group's standard setting. Each crystal was relaxed beforehand in r²SCAN+rVV10 in VASP. The learned potential PET-MAD ranked its faces and endings, and with D3 chose the arrangement, and but for magnetic metals and some other magnets set the film's thinning and inner displacements and each slab's far face, which DFT holds as they are. r²SCAN+rVV10 in our DFT code (PAW, 480 eV, dipole correction) relaxed up to 6 Å on each side of the interface, and the same atoms of each slab alone, for up to three pairs of endings. The values are those of the pair with the highest work of separation less the cost of its two cuts, which is the potential's less what the bare slabs gain in DFT. That pair's bare substrate is then looked up in a table, made once beforehand, of the slabs that this library's calculations relaxed for the same cut of that face. The lowest in the same cell and on the same k-mesh is taken, unless one on another mesh, or in a smaller cell that tiles this one, is clearly lower. Any with more paired anions is passed over. The table's slab is run as it stands, in this cell and on this k-mesh, and here it's 0.16 J/m² lower than the search's own. So the work of separation, the substrate's bare levels and the contact potential are that slab's. The bare film is the search's own, and may not be its lowest.", "check_against_measurements": {"summary": "The works were compared with published values for 30 pairs. The 6 pairs of solid elements, whose values rest on estimated surface energies, were 0.27 J/m² off (root mean square), but the 24 of a metal on a carbide, nitride or boride, mostly measured as liquid drops and then raised by 28% (the median by which the solid metals' calculated surface energies exceed their liquids' measured surface tensions), were 1.3 J/m² too high on average, and their differences hardly beat predicting none (1.15 against 1.26 J/m²). The work functions of 41 faces, nearly all of elements, were 0.31 eV off, and 0.11 eV too low on average. Works between other compounds, and the distance, are unchecked. About a fifth of the library was added after this comparison: most of its magnets, ordered alloys and semimetals, every crystal of over 24 atoms, and those with Pr, Nd or a noble gas.", "properties": {"work of separation": {"bar": "missed, with an error in a change of 1.18 J/m², against a bar of 0.45 and 1.44 for predicting no change", "least_change_taken_as_resolved": "1.45 J/m²"}, "contact potential": {"bar": "missed, with an error in a change of 0.41 eV, against a bar of 0.30 and 0.82 for predicting no change", "least_change_taken_as_resolved": "0.45 eV"}}}, "warnings": ["Nothing tests how far the two crystals would react in time, or whether this interface could be grown. Other faces, endings or oxygen contents can give very different values."], "caution": "Some of these results are doubtful; see the notes after them.", "substrate": {"formula": "YNi2", "space_group": "Fd-3m", "lattice_lengths_A": [7.101, 7.101, 7.101], "face": "(111)", "cells_in_the_ending": 1, "outer_planes_before_relaxing": "Ni, Y at 0.5 Å, Ni₃ at 2.0 Å", "on_the_relaxed_bare_face": "each element's outermost atom lies at a depth of 0.0 Å for Ni and 0.1 Å for Y", "bare_work_function_eV": 3.5}, "film": {"formula": "TaB2", "space_group": "P6/mmm", "lattice_lengths_A": [3.082, 3.082, 3.31], "face": "(10-11)", "cells_in_the_ending": 1, "outer_planes_before_relaxing": "B, Ta at 0.3 Å, B at 0.7 Å, B at 2.1 Å", "on_the_relaxed_bare_face": "each element's outermost atom lies at a depth of 0.0 Å for B and 0.4 Å for Ta", "note": "The lattice lengths are the unstrained crystal's, and the bare levels the strained film's.", "bare_work_function_eV": 4.49}, "fit": "5 cells of TaB₂(10-11) on 3 of YNi₂(111), with [10-1-2] along [1-21], in 65.5 Å² and 144 atoms; the film is strained by +2.3% and −2.2% in the plane and +0.4% along its normal", "values": {"work_of_separation_J_per_m2": 3.17, "shortest_distance_across_A": 2.01, "contact_potential_eV": 0.99}, "standard_errors": {}, "definitions": {"work_of_separation_J_per_m2": "The energy to part the interface into two relaxed slabs, with the film still strained.", "shortest_distance_across_A": "The shortest distance between an atom of the substrate and one of the film.", "contact_potential_eV": "The film's work function less the substrate's, on the bare faces that join."}, "search": ["the learned potential PET-MAD, with D3's dispersion, relaxed 48 placings of 3 pairs of endings, and has a work of separation of 3.78 J/m² for this one, against its own bare slabs", "YNi₂ ends, before relaxing and in one cell of its face, in Ni, Y at 0.5 Å, Ni₃ at 2.0 Å", "TaB₂ ends, before relaxing and in one cell of its face, in B, Ta at 0.3 Å, B at 0.7 Å, B at 2.1 Å"], "other_endings": ["with YNi₂ ending in Y, Ni at 0.5 Å, Y at 1.0 Å, Ni₃ at 2.6 Å, the search's own cells rank 0.33 J/m² behind in the same DFT, and that pair was taken no further", "with YNi₂ ending in Y, Ni₃ at 1.5 Å, the search's own cells rank 1.16 J/m² behind in the same DFT, and that pair was taken no further"], "bonding": "shortest distance across 2.01 Å (B–Ni, the film's atom first); contacts within 1.17 times their covalent radii and 0.7 Å of both atoms' shortest: B–Ni 4.6 per nm² at 2.01–2.12 Å, B–Y 10.7 per nm² at 2.44–2.78 Å, Ta–Ni 3.1 per nm² at 2.54–2.55 Å", "structure": {"cell_A": [[0.0, 8.697, 0.0], [-7.532, -4.348, 0.0], [0.0, 0.0, 38.4]], "symbols": "Y Ni Ni Ni Y Ni Y Ni Ni Ni Y Ni Y Ni Ni Ni Y Ni Y Ni Ni Ni Y Ni Y Ni Ni Ni Y Ni Y Ni Ni Ni Y Ni Y Ni Ni Ni Y Ni Y Ni Ni Ni Y Ni Y Ni Ni Ni Y Ni B Ta B B Ta B B Ta B B Ta B B Ta B B Ta B B Ta B B Ta B B Ta B B Ta B B Ta B B Ta B B Ta B B Ta B B Ta B B Ta B B Ta B B Ta B B Ta B B Ta B B Ta B B Ta B B Ta B B Ta B B Ta B B Ta B B Ta B B Ta B B Ta B B Ta B", "substrate_atoms": 54, "positions_from_the_learned_potential_A": [[-5.01, 2.9, 7.0], [-1.26, 0.72, 8.52], [-3.77, 0.72, 8.52], [-2.51, 2.9, 8.52], [-5.02, 2.9, 10.05], [-2.51, 1.45, 10.54], [-5.02, -0.0, 11.05], [-3.77, 2.17, 12.58], [-6.28, 2.17, 12.58], [-2.51, 0.0, 12.58], [-5.02, -0.0, 14.15], [-5.04, 2.9, 14.59], [-2.51, 1.46, 15.16], [-6.29, 3.63, 16.67], [-3.8, 3.61, 16.6], [-5.04, 1.47, 16.62], [-2.51, 1.54, 18.31], [-0.19, 0.03, 18.6], [-7.52, -1.45, 7.0], [-3.77, 5.07, 8.52], [-6.28, 5.07, 8.52], [-5.02, -1.45, 8.52], [-7.53, -1.45, 10.05], [-5.02, 5.8, 10.54], [-0.0, 8.69, 11.05], [-6.28, -2.17, 12.58], [-1.26, 2.17, 12.58], [-5.02, 4.35, 12.58], [-0.0, 8.69, 14.15], [-7.51, -1.44, 14.59], [-5.04, -2.91, 15.17], [-1.22, 3.61, 16.6], [-6.26, -0.72, 16.67], [-7.5, -2.88, 16.62], [-4.75, 5.84, 18.31], [-2.52, 4.22, 18.53], [-2.5, 7.25, 7.0], [-6.28, 0.72, 8.52], [-1.26, 5.07, 8.52], [-7.53, 2.9, 8.52], [-2.51, 7.25, 10.05], [-7.53, 1.45, 10.54], [-2.51, 4.35, 11.05], [-1.26, 6.52, 12.58], [-3.77, 6.52, 12.58], [-7.53, -0.0, 12.58], [-2.51, 4.35, 14.13], [-2.51, -1.44, 14.57], [-7.51, 1.44, 15.17], [-3.74, -0.72, 16.59], [-1.28, -0.72, 16.59], [-2.51, 5.78, 16.55], [-0.28, 5.83, 18.31], [-4.82, 0.02, 18.6], [-4.03, 1.46, 31.4], [-2.53, 3.26, 30.99], [-2.53, 0.8, 31.02], [-2.53, -0.32, 29.35], [-4.03, 1.54, 29.0], [-4.03, -0.91, 28.66], [-2.52, 2.28, 27.28], [-2.53, -0.18, 26.93], [-4.03, 1.72, 26.59], [-4.03, 0.58, 25.19], [-2.52, 2.47, 24.84], [-2.53, 0.02, 24.49], [-4.02, 3.22, 23.11], [-4.03, 0.76, 22.75], [-2.52, 2.64, 22.41], [-2.52, 1.48, 20.94], [-4.03, 3.38, 20.75], [-4.04, 0.9, 20.32], [-1.02, 1.46, 31.4], [-7.04, -1.09, 30.99], [-7.04, -3.55, 31.02], [-7.04, 4.03, 29.35], [-1.02, 1.54, 29.0], [-1.02, 7.78, 28.66], [-7.04, -2.07, 27.28], [-7.04, 4.17, 26.93], [-1.02, 1.72, 26.59], [-1.02, 0.58, 25.19], [-7.05, -1.87, 24.85], [-7.05, 4.37, 24.51], [-1.02, 3.22, 23.11], [-1.02, 0.76, 22.75], [-7.05, -1.72, 22.45], [-7.05, -2.82, 20.87], [-1.02, 3.38, 20.75], [-1.01, 0.9, 20.33], [-5.54, -2.89, 31.4], [-4.03, -1.09, 30.99], [-4.03, 5.15, 31.02], [-4.03, 4.03, 29.35], [-5.54, -2.81, 29.0], [-5.54, 3.43, 28.66], [-4.03, -2.07, 27.28], [-4.03, 4.17, 26.93], [-5.54, -2.63, 26.59], [-5.54, 4.92, 25.19], [-4.03, -1.87, 24.85], [-4.03, 4.37, 24.5], [-5.54, -1.12, 23.13], [-5.54, 5.12, 22.8], [-4.03, -1.71, 22.42], [-4.03, 5.85, 20.95], [-5.56, -0.98, 20.8], [-5.56, 5.2, 20.51], [-7.04, 1.46, 31.4], [-5.54, 3.26, 30.99], [-5.54, 0.8, 31.02], [-5.54, -0.32, 29.35], [-7.04, 1.54, 29.0], [-7.04, -0.91, 28.66], [-5.54, 2.28, 27.28], [-5.54, -0.18, 26.93], [-7.04, 1.72, 26.59], [-7.04, 0.58, 25.19], [-5.53, 2.48, 24.85], [-5.53, 0.02, 24.51], [-7.04, 3.22, 23.13], [-7.04, 0.77, 22.8], [-5.53, 2.63, 22.45], [-5.53, 1.53, 20.87], [-7.02, 3.37, 20.8], [-7.02, 0.85, 20.51], [-2.53, 5.81, 31.4], [-1.02, 7.61, 30.99], [-1.02, 5.15, 31.02], [-1.02, 4.03, 29.35], [-2.52, 5.88, 29.0], [-2.52, 3.43, 28.66], [-1.02, 6.62, 27.28], [-1.02, 4.17, 26.93], [-2.52, 6.07, 26.59], [-2.53, 4.92, 25.19], [-1.02, 6.82, 24.85], [-1.02, 4.37, 24.5], [-2.53, -1.12, 23.09], [-2.52, 5.12, 22.74], [-1.02, 6.99, 22.43], [-1.02, 5.86, 20.95], [-2.52, -0.98, 20.71], [-2.52, 5.3, 20.24]], "relaxed_positions_A": [[-5.01, 2.9, 7.0], [-1.26, 0.72, 8.52], [-3.77, 0.72, 8.52], [-2.51, 2.9, 8.52], [-5.02, 2.9, 10.05], [-2.51, 1.45, 10.54], [-5.02, -0.0, 11.05], [-3.77, 2.17, 12.58], [-6.28, 2.17, 12.58], [-2.51, 0.0, 12.58], [-5.01, -0.01, 14.13], [-5.04, 2.91, 14.61], [-2.51, 1.46, 15.13], [-6.29, 3.62, 16.68], [-3.81, 3.6, 16.62], [-5.04, 1.45, 16.62], [-2.51, 1.51, 18.3], [-0.19, 0.01, 18.59], [-7.52, -1.45, 7.0], [-3.77, 5.07, 8.52], [-6.28, 5.07, 8.52], [-5.02, -1.45, 8.52], [-7.53, -1.45, 10.05], [-5.02, 5.8, 10.54], [-0.0, 8.69, 11.05], [-6.28, -2.17, 12.58], [-1.26, 2.17, 12.58], [-5.02, 4.35, 12.58], [0.0, 8.69, 14.13], [-7.52, -1.44, 14.61], [-5.04, -2.9, 15.15], [-1.22, 3.59, 16.63], [-6.27, -0.73, 16.69], [-7.51, -2.9, 16.62], [-4.8, 5.8, 18.3], [-2.52, 4.21, 18.57], [-2.5, 7.25, 7.0], [-6.28, 0.72, 8.52], [-1.26, 5.07, 8.52], [-7.53, 2.9, 8.52], [-2.51, 7.25, 10.05], [-7.53, 1.45, 10.54], [-2.51, 4.35, 11.05], [-1.26, 6.52, 12.58], [-3.77, 6.52, 12.58], [-7.53, 0.0, 12.58], [-2.51, 4.35, 14.13], [-2.51, -1.46, 14.59], [-7.51, 1.45, 15.15], [-3.75, -0.73, 16.59], [-1.28, -0.73, 16.59], [-2.51, 5.77, 16.57], [-0.22, 5.81, 18.3], [-4.84, 0.01, 18.59], [-4.03, 1.48, 31.44], [-2.52, 3.28, 31.03], [-2.52, 0.82, 31.06], [-2.52, -0.3, 29.39], [-4.03, 1.56, 29.04], [-4.03, -0.89, 28.71], [-2.52, 2.3, 27.32], [-2.52, -0.16, 26.98], [-4.03, 1.74, 26.63], [-4.03, 0.6, 25.24], [-2.51, 2.49, 24.89], [-2.52, 0.04, 24.52], [-4.02, 3.22, 23.13], [-4.03, 0.78, 22.79], [-2.52, 2.64, 22.42], [-2.52, 1.49, 20.95], [-4.03, 3.39, 20.78], [-4.04, 0.91, 20.33], [-1.01, 1.48, 31.44], [-7.04, -1.07, 31.03], [-7.04, -3.52, 31.06], [-7.04, 4.05, 29.39], [-1.01, 1.56, 29.04], [-1.01, 7.81, 28.71], [-7.04, -2.05, 27.32], [-7.04, 4.19, 26.98], [-1.01, 1.74, 26.63], [-1.01, 0.6, 25.24], [-7.04, -1.86, 24.91], [-7.04, 4.38, 24.54], [-1.02, 3.22, 23.13], [-1.01, 0.78, 22.79], [-7.05, -1.72, 22.49], [-7.04, -2.8, 20.9], [-1.01, 3.39, 20.78], [-0.99, 0.91, 20.34], [-5.53, -2.87, 31.44], [-4.03, -1.07, 31.03], [-4.03, 5.17, 31.06], [-4.03, 4.05, 29.39], [-5.53, -2.79, 29.04], [-5.53, 3.46, 28.71], [-4.03, -2.05, 27.32], [-4.03, 4.19, 26.98], [-5.53, -2.61, 26.63], [-5.53, 4.95, 25.24], [-4.01, -1.85, 24.9], [-4.02, 4.39, 24.53], [-5.53, -1.13, 23.16], [-5.54, 5.13, 22.85], [-4.02, -1.71, 22.46], [-4.02, 5.87, 20.97], [-5.55, -0.96, 20.84], [-5.54, 5.22, 20.55], [-7.04, 1.48, 31.44], [-5.53, 3.28, 31.03], [-5.53, 0.82, 31.06], [-5.53, -0.3, 29.39], [-7.04, 1.56, 29.04], [-7.04, -0.89, 28.71], [-5.53, 2.3, 27.32], [-5.53, -0.16, 26.98], [-7.04, 1.74, 26.63], [-7.04, 0.6, 25.24], [-5.52, 2.49, 24.91], [-5.52, 0.03, 24.54], [-7.04, 3.23, 23.16], [-7.04, 0.78, 22.85], [-5.52, 2.63, 22.49], [-5.53, 1.54, 20.91], [-7.02, 3.39, 20.83], [-7.03, 0.87, 20.55], [-2.52, 5.83, 31.44], [-1.01, 7.63, 31.03], [-1.01, 5.17, 31.06], [-1.01, 4.05, 29.39], [-2.52, 5.91, 29.04], [-2.52, 3.46, 28.71], [-1.01, 6.65, 27.32], [-1.01, 4.19, 26.98], [-2.52, 6.09, 26.63], [-2.52, 4.95, 25.24], [-1.02, 6.85, 24.9], [-1.02, 4.39, 24.53], [-2.52, -1.12, 23.13], [-2.52, 5.12, 22.78], [-1.02, 6.99, 22.46], [-1.01, 5.87, 20.96], [-2.52, -0.97, 20.78], [-2.52, 5.32, 20.25]], "largest_force_eV_per_A": 0.015}, "notes_on_the_results": {"warnings": ["Alone, the slab of YNi₂ has rearranged, moving an atom of Ni by 2.6 Å. Its bare levels are that slab's, and the work is measured against it.", "The method joins the film to the table's slab again only where under 0.5 J/m² of work is left, so this joined cell is the search's own, and may not be the lowest. A lower one would have a higher work, and could have another line-up and dipole.", "The comparison with measurements had each search's own bare slabs and joined cell, so it doesn't test a work that is found this way."]}, "run_times": ["structure search with the learned potential PET-MAD and D3 (144 atoms): 247 s on 16 vCPUs (Intel Xeon).", "r²SCAN+rVV10 relaxation of a slab in our DFT code, 7 runs (54 to 144 atoms): 32 to 623 s each on 16 vCPUs (AMD EPYC, Intel Xeon).", "r²SCAN+rVV10 single point of a slab in our DFT code, 7 runs (54 to 144 atoms): 25 to 444 s each on 16 vCPUs (AMD EPYC, Intel Xeon).", "r²SCAN+rVV10 single point of the table's slab in our DFT code (54 atoms): 109 s on 16 vCPUs (Intel Xeon)."]}